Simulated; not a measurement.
{"formula": "MgIrB", "space_group": "P-6m2", "property": "electric field gradients and quadrupole couplings", "method": {"name": "r²SCAN", "program": "dft", "known_error": "These runs use's own PAW data, which differ from the ground state's."}, "notes": ["The gradients are for atoms at rest. Vzz is the tensor's principal value of largest size. A coupling is the size of eQVzz/h, for the isotope's tabulated quadrupole moment Q (Stone, IAEA, INDC(NDS)-0833, 2021).", "Spin–orbit coupling is left out, which can move the gradients at and beside Ir. In our tests it moved some heavy elements' by next to nothing, and Bi's in Bi₂Se₃ by over half."], "caution": "Some of these results are doubtful; see the notes after them.", "values": {"sites": {"Mg": {"Vzz_1e21_V_per_m2": -0.89, "asymmetry": 0.0, "isotope": "25Mg", "quadrupole_coupling_size_MHz": 4.27, "highest_NQR_line_MHz": 1.28}, "Ir": {"Vzz_1e21_V_per_m2": -9.92, "asymmetry": 0.0, "Vzz_axis": "along c", "isotope": "191Ir", "quadrupole_coupling_size_MHz": 196, "highest_NQR_line_MHz": 97.8}, "B": {"Vzz_1e21_V_per_m2": 1.91, "asymmetry": 0.0, "isotope": "11B", "quadrupole_coupling_size_MHz": 1.88, "highest_NQR_line_MHz": 0.939}}}, "structure": {"cell": {"a": 3.499, "c": 4.019}, "sites": [["Mg", "1a", 0, 0, 0], ["Ir", "1d", "1/3", "2/3", 0.5], ["B", "1f", "2/3", "1/3", 0.5]], "relaxed_in": "r²SCAN", "starting_structure": "a calculated one from the Alexandria database"}, "ground_state": {"method": "r²SCAN", "program": "dft", "energy_above_hull_meV_per_atom": 58, "magnetic_order": "none"}, "notes_on_the_results": {"notes": ["By Löwdin's projections in the DFT code, Ir's d orbitals hold 8.13 electrons, and dxy + dx²−y² − (dxz + dyz)/2 − dz² is −0.52, with z along the axis of Vzz. These counts move charge from anions to cations, so they compare only between sites with like neighbours, and to about 0.03 electron. A positive imbalance makes Vzz more positive, but uneven p orbitals, which aren't counted, often outweigh it.", "The gradient at Ir is less sure than the known error says.", "At Mg and B, a coarser mesh of k-points may change the gradient by up to a quarter, or by 0.04 × 10²¹ V/m² where it is small.", "The remaining notes are on the crystal's structure and ground state.", "Another structure of this formula, one from the Materials Project in space group P6_222, lies 58 meV per atom below the crystal."]}, "run_times": {"this_property": ["r²SCAN single point with electric field gradients (3 atoms, 28,672 k-points): 57 s on 4 vCPUs (Intel Xeon).", "r²SCAN single point with electric field gradients on a coarser k-mesh as a check (3 atoms, 10,580 k-points): 15 s on 4 vCPUs (Intel Xeon).", "r²SCAN single point (3 atoms, 6,137 k-points): 15 s on 4 vCPUs (Intel Xeon).", "Together these used 5.8 vCPU-minutes."]}}